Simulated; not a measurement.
{"formula": "Y3GaO6", "space_group": "Cmc2_1", "property": "spin–orbit splittings at the band edges", "method": {"name": "r²SCAN with spin–orbit coupling", "program": "dft", "known_error": "In our tests on 11 semiconductors with no atom heavier than tellurium, r²SCAN's split-off energies were typically 5% under the measured ones (in Carrier and Wei, arXiv:cond-mat/0403409), while its gaps are usually too narrow, and its spin splittings have had only one test against measurement (Sakano et al., arXiv:1205.3005)."}, "notes": ["The bands, and so the gap, were made self-consistent with spin–orbit coupling, with no atom moved.", "Coordinates of k are in the reciprocal axes of the conventional cell.", "The remaining notes are on the crystal's structure and ground state.", "The gap in r²SCAN is typically 20 to 30% too narrow, by our tests."], "structure": {"cell": {"a": 8.845, "b": 11.095, "c": 5.403}, "sites": [["Y", "4a", 0, 0.1023, 0], ["Y", "8b", 0.1933, 0.3946, 0.0467], ["Ga", "4a", 0, 0.3068, 0.5786], ["O", "4a", 0, 0.2849, 0.2421], ["O", "4a", 0, 0.4601, 0.7219], ["O", "8b", 0.1575, 0.2361, 0.7565], ["O", "8b", 0.1604, 0.0167, 0.2742]], "relaxed_in": "r²SCAN", "starting_structure": "a calculated one from the Materials Project"}, "values": {"r²SCAN_gap_without_the_coupling_eV": 4.43, "r²SCAN_gap_with_the_coupling_eV": 4.42, "valence_top_at": "near k = (0, 0.94, 0)", "conduction_bottom_at": "Γ", "valence_spin_splitting_meV": 2, "valence_spin_splitting_coefficient_α_eV_Å": "under 0.05", "conduction_spin_splitting_meV": 0, "conduction_spin_splitting_coefficient_α_eV_Å": "under 0.05"}, "measured": ["Measured: band gap 5.49 eV (powder, UV-visible absorption)."], "ground_state": {"method": "r²SCAN", "program": "dft", "energy_above_hull_meV_per_atom": 1, "magnetic_order": "none"}, "notes_on_the_results": {"notes": ["Without the coupling, neither edge is a threefold level that lies clear of the other bands, so no split-off energy is given.", "Spins at the valence edge: the band's two branches lie 1.6 meV apart. The edge lies 0.035 Å⁻¹ from the zone-boundary point k = (0, 1, 0), where time reversal makes them meet, and under 1 meV higher than the band there. Near that point they have no splitting that is linear in k, or one with a coefficient under 0.05 eV Å.", "Spins at the conduction edge: the band's two branches lie within 1 meV of each other. Near Γ they have no splitting that is linear in k, or one with a coefficient under 0.05 eV Å."]}, "run_times": {"this_property": ["r²SCAN+SOC single point with band energies (20 atoms, 48 k-points, with a search for the band edges): 6.6 min on 16 vCPUs (AMD EPYC)."]}}